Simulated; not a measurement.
{"formula": "Sc5Sn3", "space_group": "P6_3/mcm", "property": "relaxed structure and ground state", "method": {"name": "revPBE", "program": "dft", "in_general": "The crystal is relaxed with density functional theory in a plane-wave PAW code, using revPBE, a GGA functional, with spin. DFT starts from a learned potential's guess (PET-MAD or PET-OMat) where that lies near the starting structure, and from the starting structure too where the guess goes far. A few collinear magnetic orders are tried wherever a moment survives, and the relaxation keeps the starting symmetry unless such an order lowers it. All this is at 0 K, for perfectly ordered crystals, without zero-point energy, spin–orbit coupling, a Hubbard U or long-range dispersion forces."}, "values": {"volume_Å3_per_atom": 24.1, "density_g_per_cm3": 5.0, "formation_energy_eV_per_atom": -0.658, "band_gap_eV": 0.0, "magnetic_order": "none"}, "structure": {"cell": {"a": 8.51, "c": 6.147}, "sites": [["Sc", "4d", "1/3", "2/3", 0], ["Sc", "6g", 0.2363, 0, 0.25], ["Sn", "6g", 0.6053, 0, 0.25]], "relaxed_in": "revPBE", "starting_structure": "a measured one from the Crystallography Open Database", "before_relaxation": {"space_group": "P6_3/mcm", "cell": {"a": 8.35, "c": 6.055}, "sites": [["Sc", "4d", "1/3", "2/3", 0], ["Sc", "6g", 0.2376, 0, 0.25], ["Sn", "6g", 0.6049, 0, 0.25]]}}, "measured": ["Measured at an unlisted temperature: a = 8.350 Å and c = 6.055 Å (Derkach et al., Zeitschrift für Kristallographie - New Crystal Structures 212, 290, 1997; COD 8104090). The relaxed volume is 5.5% larger. In the measured cell, the relaxed fractional coordinates put every atom within 0.02 Å of its measured place."], "notes_on_the_results": {"notes": ["Relaxed Sc₅Sn₃: space group P6_3/mcm, 16 atoms in the primitive cell, 24.10 Å³ per atom, 5.00 g/cm³", "Neighbours: Sc1 has 6 Sn at 3.03 Å and 8 Sc (2 at 3.07 and 6 at 3.67 Å). Sc2 has 5 Sn (2 at 2.93, 1 at 3.14 and 2 at 3.36 Å) and 10 Sc (2 at 3.48 and 8 at 3.67 Å). Sn has 9 Sc at 2.93 to 3.36 Å and 2 Sn at 3.56 Å.", "Formation energy: −0.658 eV per atom, from hcp Sc (space group P6_3/mmc, ferromagnetic in revPBE, unlike the real metal) and grey Sn (space group Fd-3m).", "Magnetism: no moments. No lower state came from starting with parallel or opposed spins.", "Band gap (revPBE): none, so it is a metal. The density of states at the Fermi level, averaged over about 0.1 eV, is 0.70 per eV per atom."]}, "run_times": {"this_calculation": ["revPBE single point, 11 runs (16 atoms): from 10 s (96 k-points, light settings) to 60 s (96 k-points, spin-polarised, light settings) on 4 vCPUs (Intel Xeon), summing to 5.5 min.", "revPBE single point (16 atoms, 96 k-points, spin-polarised, light settings): 32 s on 16 vCPUs (AMD EPYC).", "revPBE relaxation (16 atoms, 150 k-points, 5 steps): 7 s on 16 vCPUs (AMD EPYC).", "revPBE single point with band energies (16 atoms, 175 k-points, bands at 78 k-points): 9 s on 16 vCPUs (AMD EPYC).", "Together these used 35 vCPU-minutes."]}}